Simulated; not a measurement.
{"conductor": "NiAl (CsCl type)", "grain_boundary": "asymmetric 46.8° boundary (1 -12 8)/(14 -3 2) (Σ19)", "series": ["Asymmetric high-angle grain boundaries in NiAl (CsCl type)", "The asymmetric 46.8° boundary (1 -12 8)/(14 -3 2) (Σ19) in cubic conductors"], "method_of_the_energies": "Plane-wave PAW DFT in our DFT code, at 0 K, without vibrations or spin–orbit coupling. The periodic cell has 308 atoms, and two boundaries about 16 Å apart, which an inversion makes alike. r²SCAN relaxed its atoms (to 0.015 eV/Å, on a coarser mesh, and without the program's test for saddles) and its third vector. The energies are single points on a mesh of 16 k-points in the whole zone, in a single layer along the normal, with a Gaussian smearing of 0.15 eV extrapolated to none, and with the search for lower electronic states on. Those in PBEsol and RPBE are on r²SCAN's structures, scaled evenly to each method's own bulk volume. The plane waves fade out smoothly around 480 eV in r²SCAN, 450 eV in PBEsol and 450 eV in RPBE. The boundary's energy is the excess over the perfect crystal, on the same k-points in the plane, so that much of their error cancels.", "method_of_the_resistance": "Landauer transmission at zero bias between two semi-infinite perfect crystals, from plane-wave PAW DFT in our DFT code, in r²SCAN, PBEsol and LAK (the meta-GGA of Lebeda, Aschebrock and Kümmel), all on one structure. The junction's potential comes from a slab of 457 atoms, with about 15 Å or more of each crystal, k-points that span 38 Å or more, a Gaussian smearing of 0.1 eV and no search for lower electronic states. Each crystal's potential comes from a bulk run of its own. The plane waves fade out smoothly around 480 eV in r²SCAN, 360 eV in PBEsol and 570 eV in LAK. The conductance per area, G, is averaged over the electrons' energies at 300 K, with the atoms at rest, and is summed over 42 inequivalent k-points in r²SCAN, on a fixed mesh of 10×8. With G₁ and G₂ the perfect crystals' ballistic conductances, the specific resistance is 1/G − (1/G₁ + 1/G₂)/2, a formula that takes the arriving electrons' directions to be randomised. 1 fΩ m² is 10⁻¹⁵ Ω m². The junction is one boundary of the periodic cell, cut midway to the next on each side, and not relaxed again. The program's second, refined self-consistent run was left out.", "structure_found_by": "Learned potentials only proposed the structures. 4 independent searches, and one more from their best, made 13,015 trials on the learned NEP89 and PET-MAD-XS, many with annealing, that varied the grains' slide and the boundary's number of atoms, and exchanged unlike atoms, at the crystal's own composition. The learned PET-MAD ranked the best, and another learned potential annealed the lowest again. r²SCAN relaxed 22 candidates, and this is the lowest that ended soundly, as the relaxation's mesh ranked them. No larger repeat was tried, and the search kept the boundary to a layer about 10 Å thick.", "tests": "These tests began from our usual meshes, which have a single layer of k-points along the normal. We tested one randomly drawn high-angle boundary in each of nine conductors, in r²SCAN. Grains about 1.7 times as thick changed the energy by at most 3%. Outside MoSi2, they changed the resistance by 4% in Cu and by under 2% in the rest. In six, 18 Å of each crystal in place of 11, and a finer sum over k-points, each changed the resistance by under 1%. MoSi2's changed by 7% with a longer slab and by 2% with a finer sum. Searches twice as long, from other seeds, changed the energy by at most 1.9% for eight boundaries in elemental metals and eight in compounds, but two of their resistances by 5 and 9%. For one boundary each in CoAl, RhAl, IrAl, NiSi and NiSi2, 22 Å of each crystal in place of 15 changed the resistance by at most 0.4%, though a crystal's potential had strayed by up to 0.5 eV. On 15 ordered grain boundaries in 11 conductors, 25 Å of each crystal in the slab changed the resistance by at most 0.5%. As a second code, SIESTA with TBtrans repeated 21 of our smaller general boundaries and faults in PBEsol, on the same structures and by the same formula. Of those, 9 had guests, and all were drawn at random. Our DFT code's whole resistance differed from SIESTA's by a median 0.9%, and by at most 19%.", "lab_check": "We found no usable measurement of the resistance of a boundary or fault in such a compound. On elemental metals' clean boundaries this method missed its lab check, as in earlier studies, since real polycrystals resisted up to several times as much. These energies haven't been compared with measurements.", "geometry": {"chosen": "At random, from the boundaries with unlike planes on the two sides that fit a small periodic cell, are turned by over 15° and lie over 10° from a symmetric one, leaving out those near Σ3 to Σ11. It stands for a general boundary, but isn't a draw from a real film's.", "lower grain": {"plane": "(1 -12 8)", "along_x": "[0 -2 -3]"}, "upper grain": {"plane": "(14 -3 2)", "along_x": "[0 -2 -3]"}, "disorientation_deg": 46.8, "that_smallest_equivalent_rotation's_axis_from_the_boundary's_normal_deg": 41, "sigma": 19, "largest_strain_of_either_grain_in_the_plane_percent": 0.0, "r²SCAN_lattice_constants_A": [2.864, 2.864, 2.864]}, "doubts": ["Some of these results are doubtful; see the notes after them."], "energy_J_m2": {"r²SCAN": 1.4, "PBEsol": 1.3, "RPBE": 1.15}, "resistance": {"r²SCAN": {"specific_resistance_fOhm_m2": 0.775, "conductance_per_fOhm_m2": 0.5665, "perfect_crystal's_ballistic_conductance_per_fOhm_m2": {"lower grain": 1.03, "upper grain": 0.992}, "percent_of_channels_reflected": {"lower grain": 45.0, "upper grain": 42.9}, "percent_that_must_reflect_for_want_of_a_channel_at_the_same_wavevector_of_this_cell": {"lower grain": 5.0, "upper grain": 2.0}, "change_in_the_resistance_on_every_other_k_point_percent": -0.4}, "PBEsol": {"specific_resistance_fOhm_m2": 0.743, "conductance_per_fOhm_m2": 0.5783, "perfect_crystal's_ballistic_conductance_per_fOhm_m2": {"lower grain": 1.03, "upper grain": 0.996}, "percent_of_channels_reflected": {"lower grain": 44.0, "upper grain": 42.0}, "percent_that_must_reflect_for_want_of_a_channel_at_the_same_wavevector_of_this_cell": {"lower grain": 5.0, "upper grain": 2.0}, "change_in_the_resistance_on_every_other_k_point_percent": -0.3}, "LAK": {"specific_resistance_fOhm_m2": 0.82, "conductance_per_fOhm_m2": 0.5516, "perfect_crystal's_ballistic_conductance_per_fOhm_m2": {"lower grain": 1.03, "upper grain": 0.989}, "percent_of_channels_reflected": {"lower grain": 46.3, "upper grain": 44.2}, "percent_that_must_reflect_for_want_of_a_channel_at_the_same_wavevector_of_this_cell": {"lower grain": 6.0, "upper grain": 2.0}, "change_in_the_resistance_on_every_other_k_point_percent": -0.4}}, "its_range_across_methods_as_percent_of_their_mean": 9.8, "resistivity_that_one_such_boundary_across_a_line_every_10_nm_would_add_uOhm_cm": {"r²SCAN": 7.75, "PBEsol": 7.43, "LAK": 8.2}, "resistance_over_that_of_a_wall_that_scatters_every_electron_at_random": {"r²SCAN": 0.78, "PBEsol": 0.75, "LAK": 0.83}, "copper_by_the_same_methods": {"of": "the same boundary", "specific_resistance_fOhm_m2": {"r²SCAN": 0.124, "PBEsol": 0.124, "LAK": 0.128}, "this_one's_over_that": {"r²SCAN": 6.2, "PBEsol": 6.0, "LAK": 6.4}}, "another_form_of_this_boundary": {"about": "In r²SCAN, the highest form on which one of the searches ended, as the relaxation's mesh ranked them.", "energy_J_m2": 1.44, "specific_resistance_fOhm_m2": 0.694}, "the_boundary": {"about": "In r²SCAN, against the perfect crystal with as many atoms. An atom is disturbed if its dozen or so nearest neighbours lie, as a root mean square, over 0.25 Å from their places on either side, where one of the wrong element counts as missing.", "repeat's_area_A2": 118.6, "excess_volume_A3_per_A2": 0.37, "disturbed_atoms_per_nm2": 48.9, "thickness_of_their_layer_A": 8.4, "change_in_pairs_within_2.67_A_per_nm2": {"Al–Al": 5.1, "Al–Ni": -34.6, "Ni–Ni": 23.6}, "shortest_distances_A": {"Al–Al": {"here": 2.54, "in_the_bulk": 2.86}, "Al–Ni": {"here": 2.3, "in_the_bulk": 2.48}, "Ni–Ni": {"here": 2.33, "in_the_bulk": 2.86}}, "roomiest_hole's_distance_to_its_atoms_A": {"here": 2.04, "in_the_bulk": 1.6}}, "structure": {"repeat_in_the_plane_A": [[10.3254, 0.0, 0.0], [-3.9713, 11.4825, 0.0]], "lower_crystal": {"fills_the_heights_below_A": -0.05, "vectors_A": [[-10.3254, 0.0, 0.0], [3.9713, -11.4825, 0.0], [0.0, 2.8569, 0.1981]], "atoms_A": [["Ni", 0.0, 0.0, 0.0], ["Al", -1.986, 1.456, -0.297]]}, "atoms_between_A": [["Ni", 0.0, 0.0, 0.0], ["Al", -1.983, 7.161, 0.071], ["Ni", 0.017, 2.856, 0.18], ["Al", -1.978, 10.024, 0.24], ["Ni", 0.022, 5.705, 0.343], ["Al", 1.999, 1.396, 0.44], ["Ni", 0.008, 8.567, 0.528], ["Al", 1.997, 4.255, 0.654], ["Ni", 0.018, 11.428, 0.743], ["Al", 1.99, 7.102, 0.87], ["Ni", 3.988, 2.806, 0.965], ["Al", 1.987, 9.978, 1.105], ["Ni", 3.985, 5.663, 1.219], ["Al", 5.958, 1.361, 1.35], ["Ni", 3.952, 8.509, 1.443], ["Al", 5.954, 4.215, 1.552], ["Ni", 3.968, 11.371, 1.676], ["Al", 5.949, 7.055, 1.738], ["Ni", 7.927, 2.762, 1.845], ["Al", 5.951, 9.907, 1.893], ["Ni", 7.956, 5.61, 2.002], ["Al", -0.408, 1.292, 2.089], ["Ni", -2.367, 8.449, 2.124], ["Al", -0.395, 4.149, 2.254], ["Ni", -2.351, 11.313, 2.312], ["Al", -0.383, 6.981, 2.409], ["Ni", 1.591, 2.681, 2.508], ["Al", -0.378, 9.861, 2.608], ["Ni", 1.611, 5.542, 2.734], ["Al", 3.597, 1.248, 2.817], ["Ni", 1.596, 8.397, 2.932], ["Al", 3.58, 4.091, 3.051], ["Ni", 1.605, 11.263, 3.217], ["Al", 3.572, 6.942, 3.309], ["Ni", 5.537, 2.694, 3.497], ["Al", 3.541, 9.797, 3.548], ["Ni", 5.52, 5.47, 3.71], ["Al", 7.513, 1.208, 3.737], ["Ni", 5.499, 8.343, 3.824], ["Al", 7.539, 4.076, 3.918], ["Ni", 5.52, 11.172, 3.977], ["Al", 7.536, 6.932, 4.051], ["Ni", -0.828, 2.627, 4.174], ["Al", -2.804, 9.713, 4.177], ["Ni", -0.785, 5.434, 4.356], ["Al", 1.172, 1.094, 4.371], ["Ni", -0.755, 8.268, 4.413], ["Al", 1.187, 3.968, 4.568], ["Ni", -0.763, 11.177, 4.638], ["Al", 1.223, 6.842, 4.772], ["Ni", 3.172, 2.529, 4.863], ["Al", 1.207, 9.667, 5.043], ["Ni", 3.184, 5.316, 5.145], ["Al", 5.134, 1.118, 5.309], ["Ni", 3.16, 8.185, 5.473], ["Ni", 3.057, 11.151, 5.679], ["Al", 5.159, 6.75, 5.745], ["Ni", 7.157, 2.578, 5.803], ["Al", 5.176, 3.944, 5.831], ["Ni", 7.222, 5.461, 5.899], ["Al", 5.042, 9.607, 5.924], ["Al", 9.06, 1.081, 6.001], ["Ni", -3.304, 10.94, 6.177], ["Ni", 7.09, 8.148, 6.235], ["Ni", 0.797, 2.379, 6.329], ["Al", -1.224, 9.553, 6.339], ["Al", -1.118, 6.755, 6.399], ["Al", -1.175, 3.916, 6.479], ["Ni", 0.868, 5.331, 6.532], ["Al", 2.79, 0.939, 6.709], ["Ni", 0.894, 8.04, 6.874], ["Al", 2.706, 3.7, 6.996], ["Ni", 0.691, 10.884, 7.08], ["Al", 2.851, 6.56, 7.294], ["Al", 2.705, 9.527, 7.635], ["Al", 6.51, 1.101, 7.708], ["Ni", 4.561, 11.151, 7.815], ["Ni", 4.737, 7.857, 7.82], ["Ni", 6.943, 4.127, 7.863], ["Al", 0.318, 0.8, 8.122], ["Ni", 4.692, 2.915, 8.227], ["Ni", -1.854, 10.712, 8.232], ["Al", 6.369, 9.532, 8.298], ["Ni", 8.679, 2.226, 8.364], ["Ni", 0.615, 3.663, 8.365], ["Al", 7.288, 6.787, 8.439], ["Al", -0.613, 8.479, 8.611], ["Al", 5.053, 5.297, 8.86], ["Al", 0.835, 6.09, 8.866], ["Ni", 2.375, 1.775, 8.876], ["Al", -1.399, 4.504, 9.311], ["Ni", 0.118, 10.642, 9.474], ["Ni", 4.074, 9.601, 9.62], ["Al", 2.707, 4.024, 9.646], ["Ni", 1.613, 8.409, 9.646], ["Ni", 3.202, 6.461, 9.785], ["Al", 6.681, 2.87, 9.808], ["Ni", -2.434, 8.94, 9.985], ["Ni", 5.592, 7.588, 10.1], ["Al", 4.412, 1.414, 10.135], ["Al", 8.394, 0.555, 10.186], ["Al", 0.331, 2.264, 10.201], ["Ni", -1.002, 6.771, 10.314], ["Ni", 6.963, 5.258, 10.488], ["Al", -2.018, 11.392, 10.546], ["Al", 2.085, 10.586, 10.706], ["Ni", 0.586, 4.568, 10.853], ["Ni", 4.706, 3.713, 11.012], ["Al", 5.967, 9.852, 11.058], ["Al", -0.358, 9.063, 11.213], ["Ni", 8.614, 2.876, 11.285], ["Al", 3.513, 8.246, 11.408], ["Ni", 2.416, 2.245, 11.474], ["Al", 1.199, 6.791, 11.606], ["Al", 7.429, 7.437, 11.671], ["Ni", 6.383, 1.373, 11.701], ["Al", 5.024, 5.984, 11.862], ["Ni", -0.027, 0.636, 11.949], ["Ni", 0.068, 11.348, 12.03], ["Al", -1.345, 5.199, 12.148], ["Ni", 3.966, 10.588, 12.234], ["Al", 2.714, 4.512, 12.326], ["Ni", -2.384, 9.818, 12.498], ["Al", 6.662, 3.706, 12.527], ["Ni", 1.576, 9.017, 12.68], ["Al", 0.351, 2.954, 12.778], ["Ni", 5.472, 8.22, 12.886], ["Al", 4.364, 2.162, 12.936], ["Ni", -0.829, 7.486, 13.025], ["Al", 8.317, 1.373, 13.171], ["Ni", 3.102, 6.746, 13.301], ["Al", 2.001, 0.624, 13.317], ["Ni", 7.032, 5.933, 13.497], ["Ni", 0.734, 5.247, 13.53], ["Al", 1.979, 11.302, 13.554], ["Al", 5.931, 10.534, 13.765], ["Ni", 4.684, 4.458, 13.835], ["Al", -0.402, 9.784, 13.935], ["Ni", 8.659, 3.675, 14.042], ["Al", 3.53, 9.018, 14.162], ["Ni", 2.367, 2.893, 14.211], ["Al", -2.827, 8.231, 14.341], ["Ni", 6.319, 2.113, 14.434], ["Al", 1.131, 7.469, 14.544], ["Ni", -0.002, 1.355, 14.616], ["Al", 5.082, 6.702, 14.762], ["Ni", 3.967, 0.58, 14.799], ["Al", -1.245, 5.934, 14.921], ["Ni", 3.946, 11.287, 15.02], ["Al", 2.691, 5.164, 15.14], ["Ni", -2.384, 10.524, 15.19], ["Al", 6.676, 4.392, 15.341], ["Ni", 1.55, 9.763, 15.456], ["Al", 0.357, 3.647, 15.51], ["Ni", 5.518, 8.989, 15.626]], "upper_crystal": {"fills_the_heights_above_A": 15.675, "vectors_A": [[-10.3254, 0.0, 0.0], [3.9713, -11.4825, 0.0], [3.9713, -0.7692, 0.1981]], "atoms_A": [["Ni", -0.836, -2.493, 15.626], ["Al", -2.822, -1.751, 16.913]]}}, "notes_on_the_results": {"doubts": ["In r²SCAN another form, within 0.04 J/m² of this one, resists 10% less."]}, "run_times": ["r²SCAN relaxation of the bulk, in our DFT code (2 atoms): 6 s on 16 vCPUs (AMD EPYC).", "search for the boundary's low forms, on the learned potentials NEP89, PET-MAD-XS and PET-MAD, 5 runs: 7,578 to 7,641 s each on 32 vCPUs (AMD EPYC).", "anneals by molecular dynamics, and relaxations with a learned potential, and not DFT, 3 runs (300 to 308 atoms): 459 to 704 s each on one shared H100.", "r²SCAN relaxation of a form of the boundary, in our DFT code, 22 runs (300 to 308 atoms): 229 to 1,077 s each on 16 vCPUs (AMD EPYC, AMD EPYC 9755, AMD EPYC 9R45, Intel Xeon, Intel Xeon 6975P-C, Intel Xeon Platinum 8488C).", "r²SCAN single points of the grains' perfect crystals, in our DFT code (2 atoms): 15 s on 16 vCPUs (AMD EPYC 9755).", "r²SCAN single point of the bicrystal, in our DFT code, 2 runs (304 to 308 atoms): 64 to 76 s each on one H100.", "r²SCAN single points of the grains' perfect crystals, in our DFT code (2 atoms): 14 s on one H100.", "PBEsol relaxation of the bulk, in our DFT code (2 atoms): 6 s on 16 vCPUs (AMD EPYC).", "PBEsol single point of the bicrystal, in our DFT code (308 atoms): 41 s on one H100.", "PBEsol single points of the grains' perfect crystals, in our DFT code (2 atoms): 16 s on one H100.", "RPBE relaxation of the bulk, in our DFT code (2 atoms): 6 s on 16 vCPUs (AMD EPYC).", "RPBE single point of the bicrystal, in our DFT code (308 atoms): 38 s on one H100.", "RPBE single points of the grains' perfect crystals, in our DFT code (2 atoms): 21 s on one H100.", "r²SCAN transmission in our DFT code, 2 runs (455 to 457 atoms): 240 to 244 s each on one H100.", "PBEsol transmission in our DFT code (457 atoms): 214 s on one H100.", "LAK transmission in our DFT code (457 atoms): 700 s on one H100."]}